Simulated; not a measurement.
{"formula": "Au", "space_group": "Fm-3m", "property": "sound speeds, the Debye temperature, and rough estimates of the thermal conductivity", "method": {"name": "Christoffel's equation for sound, starting from the crystal as relaxed in vdW-DF3-opt2", "program": "VASP 6.6.1", "run_in": "vdW-DF3-opt2", "by_quantity": ["Debye temperature, longitudinal speed of sound, transverse speed of sound: vdW-DF3-opt2, from the elastic constants"], "in_general": "The elastic constants, from strained cells in the ground state's own method, give the speeds and the Debye temperature. Cahill's model gives the conductivity of a glass, and Slack's formula a rough one for the crystal, with no scattering calculated and the anharmonicity guessed from Poisson's ratio. In our test on 51 measured crystals, with r²SCAN's elastic constants, Slack's was typically off by a factor of 2.6, either way. The ground state's own program gives the stresses. Our own scripts fit the elastic constants to them, and apply the published formulas."}, "values": {"longitudinal_sound_speed_of_a_polycrystal_in_km/s": 3.13, "shear_sound_speed_of_a_polycrystal_in_km/s": 1.05, "Debye_mean_of_the_sound_speeds_in_km/s": 1.18, "highest_sound_speed_in_any_direction_in_km/s": 3.24, "lowest_sound_speed_in_any_direction_in_km/s": 0.78, "acoustic_impedance_of_a_polycrystal_in_MRayl": 58.5, "Debye_temperature_from_the_elastic_constants_in_K": 136, "least_lattice_thermal_conductivity_at_300_K_by_Cahill's_model_in_W/(m_K)": 0.42, "lattice_thermal_conductivity_at_300_K_by_Slack's_formula_in_W/(m_K)": null}, "structure": {"cell": {"a": 4.122}, "sites": [["Au", "4a", 0, 0, 0]], "relaxed_in": "vdW-DF3-opt2", "starting_structure": "a measured one from the Crystallography Open Database"}, "notes_on_the_results": {"notes": ["Sound, from the elastic constants by VASP's vdW-DF3-opt2: in a polycrystal 3.13 km/s lengthwise and 1.05 in shear, from a bulk modulus of 156 GPa, a shear modulus of 20.5 GPa and a density of 18.69 g/cm³. Its acoustic impedance is 58.5 MRayl.", "The three waves' speeds in km/s are 3.03, 1.27 and 1.27 along a. Over all directions they range from 0.78 to 3.24.", "Debye temperature: 136 K, from a mean speed of 1.18 km/s, which is over the single crystal's directions and weights the slowest waves most.", "Cahill's model gives 0.42 W/(m K) at 300 K for the conductivity that its lattice would have as a glass, which is roughly the least that it could have.", "In vdW-DF3-opt2 it is a metal, whose electrons carry and scatter heat, so Slack's estimate is left out."]}, "run_times": {"this_calculation": ["The learned potential PET-OMat, finite-difference Hessian to precondition DFT's relaxation, 2 runs (1 atom): 1 s each on 4 vCPUs (AMD EPYC).", "VASP, vdW-DF3-opt2 relaxation in a fixed cell for the elastic constants, 2 runs (1 atom, 28×28×28 k-mesh, 1 step): 74 to 80 s each on 16 vCPUs (Intel Xeon).", "Together these used 41 vCPU-minutes."]}}